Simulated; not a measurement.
{"series": "A metal's adatom takes a ligand from the terrace and desorbs (the metal and its face: Ru on Ru(10-10); the element that it takes: F; its other ligands, which are O atoms: 1; the atoms of that element on the cell's terrace: 9)", "what_changes": "the atoms of that element that it already has", "about": "These values are gathered from the members' own records, and the series may have further members that aren't given here. A pair of members is compared in the methods that have both. The methods disagree on it if two put it in opposite orders, each by more than any stated margin, and it's otherwise too close to tell if one is within that margin. Signs are counted likewise. A percentage is null where the mean size is within the margin. Agreement between methods doesn't show that they're right.", "quantities": [{"quantity": "the barrier to the ligand's uptake, from the lowest earlier minimum, in eV"}, {"quantity": "the reaction energy of the ligand's uptake, to the lowest adsorbed product found, in eV", "methods_and_checks": ["Plane-wave PAW DFT on slabs in the DFT code, with no zero-point terms. A learned potential proposed the structures, r²SCAN+rVV10 converged them, and any other method is a single point on those. This sort of step hasn't been checked against measurements. In a related check of 14 measured bonds of H, O, Cl and I atoms to metals, r²SCAN+rVV10 overbound by a mean 12% (28% in the four with a halogen), where RPBE erred by 5%. RPBE has no dispersion term, so can put a state that dispersion binds, as it does a large adsorbed molecule, far too high. The methods' agreement is therefore also counted without it."]}, {"quantity": "the desorption energy of the lowest adsorbed product found, in eV", "methods_and_checks": ["Plane-wave PAW DFT on slabs in the DFT code, with no zero-point terms. A learned potential proposed the structures, r²SCAN+rVV10 converged them, and any other method is a single point on those. This sort of step hasn't been checked against measurements. In a related check of 14 measured bonds of H, O, Cl and I atoms to metals, r²SCAN+rVV10 overbound by a mean 12% (28% in the four with a halogen), where RPBE erred by 5%. RPBE has no dispersion term, so can put a state that dispersion binds, as it does a large adsorbed molecule, far too high. The methods' agreement is therefore also counted without it."], "agreement": {"margin": 0.03, "all methods but RPBE": {"on_each_pair's_order": {"agree": 1, "disagree": 0}}, "all methods": {"on_each_pair's_order": {"agree": 1, "disagree": 0}}, "rev-vdW-DF2 against r²SCAN+rVV10": {"on_each_pair's_order": {"agree": 1, "disagree": 0}, "mean_difference": -0.42, "mean_absolute_difference_as_percent_of_the_mean_size": 7.9}, "RPBE against r²SCAN+rVV10": {"on_each_pair's_order": {"agree": 1, "disagree": 0}, "mean_difference": -2.37, "mean_absolute_difference_as_percent_of_the_mean_size": 44.7}}}, {"quantity": "the reaction energy, to the product in the gas, in eV", "methods_and_checks": ["Plane-wave PAW DFT on slabs in the DFT code, with no zero-point terms. A learned potential proposed the structures, r²SCAN+rVV10 converged them, and any other method is a single point on those. This sort of step hasn't been checked against measurements. In a related check of 14 measured bonds of H, O, Cl and I atoms to metals, r²SCAN+rVV10 overbound by a mean 12% (28% in the four with a halogen), where RPBE erred by 5%. RPBE has no dispersion term, so can put a state that dispersion binds, as it does a large adsorbed molecule, far too high. The methods' agreement is therefore also counted without it."]}]}